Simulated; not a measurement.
{"material": "amorphous Sc₀.₆Zr₀.₄O₁.₇ on monolayer MoS₂", "family": "amorphous insulators on monolayer channels", "design": {"channel": "MoS2", "host": "Sc", "guest": "Zr", "share": 0.4, "nitrogen": 0}, "what": "one cell of amorphous Sc₀.₆Zr₀.₄O₁.₇", "formula": "Sc24Zr16O68", "method": "Quenched from the melt with the learned potential PET-MAD, which also gave the vibrations, and relaxed with its cell in r²SCAN (our DFT code). The gap with vibrations is from one snapshot, so its difference from the gap at rest is noisy. A gap is at Γ. It passes over one filled level for every 20 anions, and up to as many empty ones that are spread over fewer than ten atoms. The optical permittivity is from r²SCAN in VASP.", "check_against_measurements": {"summary": "This method failed its check, against 20 barriers for holes by photoemission on MoS₂ and WS₂ of one or more layers. A change of insulator was 1.31 eV off (root mean square), where 0.5 was allowed and predicting no change gives 1.28. The values were 1.0 eV off, and the worst, one each of TiO₂ and ZnO, 2.5 eV. Three changes of channel on silica were 0.95 eV off, against 0.57. Six conduction edges by internal photoemission were from 0.4 eV too low to 1.4 eV too high. These figures are from before hydrogen was tethered to the anions in the melt. The channel's gap, which the barrier for electrons subtracts, is unchecked, as are the density, the permittivity and the bonds.", "properties": {}}, "caveats": ["By our own rule, a cell is partly crystallised if its cations' strongest Bragg peak is over half a perfect crystal's. Glassy ones have 0.15 to 0.4 of it, and some lie between.", "The hybrid's gaps of these glasses can miss those of real films by about 2 eV either way. Silica's is 9.9 eV against a measured 8.9 (Afanas'ev and Stesmans, 2000)."], "quench_ps": 13.8, "partly_crystallised": false, "density_g_cm3": 4.263, "optical_permittivity_zz": 4.24, "gap_ev": {"r2scan": 4.267, "hse06": 5.387, "dielectric_dependent_pbe0": 6.021, "dielectric_dependent_pbe0_with_vibrations": 5.583}, "cations": {"Sc": {"anions_around": 5.917, "median_bond_angstrom": 2.104}, "Zr": {"anions_around": 6.188, "median_bond_angstrom": 2.124}}, "largest_force_left_ev_angstrom": 0.032, "structure_from_learned_potential": {"lattice_angstrom": [[11.249, 0.0, 0.0], [0.0, 11.249, 0.0], [0.0, 0.0, 11.249]], "sites_fractional": [["O", 0.6738, 0.2182, 0.0641], ["O", 0.8187, 0.123, 0.8729], ["Sc", 0.5483, 0.0833, 0.0139], ["O", 0.2963, 0.9838, 0.3267], ["O", 0.6468, 0.7031, 0.3364], ["O", 0.1886, 0.5619, 0.5454], ["O", 0.956, 0.1788, 0.6915], ["O", 0.6523, 0.5833, 0.6659], ["O", 0.8554, 0.8355, 0.0787], ["Sc", 0.5401, 0.2983, 0.7856], ["O", 0.9476, 0.4145, 0.3402], ["Zr", 0.5196, 0.0108, 0.724], ["O", 0.2061, 0.2036, 0.2234], ["Zr", 0.2828, 0.8128, 0.646], ["O", 0.1795, 0.3155, 0.6549], ["Zr", 0.707, 0.7572, 0.7015], ["O", 0.6738, 0.2996, 0.6744], ["Zr", 0.2301, 0.6708, 0.9047], ["Zr", 0.1054, 0.6762, 0.2085], ["O", 0.4965, 0.8276, 0.643], ["O", 0.949, 0.0522, 0.0379], ["O", 0.827, 0.2577, 0.503], ["Zr", 0.8563, 0.2094, 0.0512], ["Sc", 0.858, 0.4974, 0.216], ["Zr", 0.5183, 0.7743, 0.4665], ["Sc", 0.538, 0.2267, 0.5153], ["O", 0.187, 0.824, 0.812], ["O", 0.8512, 0.0124, 0.5465], ["Zr", 0.8693, 0.6594, 0.98], ["O", 0.6281, 0.1467, 0.361], ["Sc", 0.2626, 0.1564, 0.6662], ["Sc", 0.2036, 0.132, 0.3854], ["Zr", 0.6047, 0.5186, 0.3388], ["Sc", 0.7578, 0.4348, 0.577], ["Sc", 0.2697, 0.9651, 0.888], ["O", 0.0412, 0.0117, 0.3477], ["O", 0.4369, 0.0191, 0.1432], ["O", 0.8769, 0.7254, 0.6114], ["O", 0.9741, 0.677, 0.3486], ["Sc", 0.5014, 0.8065, 0.9682], ["O", 0.4628, 0.5934, 0.4266], ["O", 0.4224, 0.4297, 0.7211], ["Zr", 0.5684, 0.3681, 0.0755], ["Sc", 0.7077, 0.9905, 0.4435], ["O", 0.1184, 0.2898, 0.4171], ["O", 0.7752, 0.5449, 0.4205], ["O", 0.7009, 0.3982, 0.2219], ["Sc", 0.2898, 0.6191, 0.4086], ["Sc", 0.3854, 0.6271, 0.127], ["O", 0.8026, 0.8873, 0.3062], ["Sc", 0.2577, 0.2152, 0.0625], ["O", 0.8687, 0.4941, 0.9298], ["O", 0.2152, 0.0365, 0.0441], ["Sc", 0.7683, 0.2583, 0.3383], ["O", 0.9944, 0.2746, 0.9295], ["O", 0.1732, 0.4943, 0.8459], ["O", 0.5453, 0.9187, 0.3696], ["O", 0.1704, 0.3682, 0.0742], ["Zr", 0.0415, 0.444, 0.9729], ["Sc", 0.8071, 0.9417, 0.9138], ["O", 0.3857, 0.1774, 0.4341], ["O", 0.5214, 0.7473, 0.1342], ["O", 0.5789, 0.4315, 0.9129], ["O", 0.5795, 0.1383, 0.8457], ["O", 0.7516, 0.6332, 0.1287], ["O", 0.6211, 0.0758, 0.5826], ["Sc", 0.0228, 0.5322, 0.4541], ["Sc", 0.0092, 0.2833, 0.5563], ["O", 0.6898, 0.9389, 0.7643], ["O", 0.2073, 0.6062, 0.0707], ["O", 0.9692, 0.9459, 0.8088], ["O", 0.1967, 0.1275, 0.8326], ["O", 0.9859, 0.5793, 0.1118], ["Sc", 0.4597, 0.0619, 0.3139], ["O", 0.0927, 0.8544, 0.1723], ["Sc", 0.5126, 0.5725, 0.8014], ["Sc", 0.0998, 0.3538, 0.2506], ["O", 0.3327, 0.777, 0.4793], ["Sc", 0.7795, 0.1364, 0.6753], ["O", 0.4402, 0.1882, 0.6733], ["Sc", 0.0202, 0.9699, 0.5188], ["O", 0.1064, 0.8308, 0.5972], ["O", 0.3261, 0.6543, 0.7351], ["O", 0.3292, 0.9797, 0.6983], ["O", 0.9438, 0.4473, 0.5904], ["Zr", 0.0125, 0.1176, 0.843], ["O", 0.6895, 0.8218, 0.5262], ["O", 0.6012, 0.7198, 0.8529], ["Zr", 0.9424, 0.9691, 0.2041], ["O", 0.3124, 0.8171, 0.01], ["O", 0.411, 0.6213, 0.9504], ["O", 0.0379, 0.674, 0.9], ["O", 0.438, 0.2504, 0.0435], ["Zr", 0.6931, 0.7976, 0.175], ["O", 0.649, 0.9254, 0.0339], ["O", 0.2835, 0.7255, 0.2511], ["Sc", 0.0001, 0.7833, 0.748], ["O", 0.9357, 0.3542, 0.1279], ["O", 0.4853, 0.4885, 0.1905], ["Sc", 0.816, 0.722, 0.4366], ["O", 0.8313, 0.7656, 0.8391], ["O", 0.1607, 0.5272, 0.3114], ["O", 0.1417, 0.0908, 0.5544], ["Zr", 0.2524, 0.47, 0.6886], ["O", 0.853, 0.1385, 0.2269], ["O", 0.6139, 0.3812, 0.4523], ["Zr", 0.2729, 0.9168, 0.1664], ["O", 0.4502, 0.9646, 0.8952]]}, "structure_after_r2scan": {"lattice_angstrom": [[10.942, -0.196, -0.075], [-0.196, 11.271, -0.115], [-0.075, -0.115, 11.459]], "sites_fractional": [["O", 0.675, 0.2237, 0.0642], ["O", 0.8263, 0.1304, 0.88], ["Sc", 0.5484, 0.0867, 0.0106], ["O", 0.2941, 0.9905, 0.3168], ["O", 0.6487, 0.6983, 0.3298], ["O", 0.183, 0.5587, 0.5451], ["O", 0.9624, 0.1818, 0.7004], ["O", 0.6535, 0.5819, 0.6804], ["O", 0.8562, 0.8278, 0.0762], ["Sc", 0.5482, 0.3022, 0.7815], ["O", 0.9261, 0.4039, 0.3396], ["Zr", 0.5192, 0.015, 0.7226], ["O", 0.1699, 0.1935, 0.2133], ["Zr", 0.2893, 0.8077, 0.6452], ["O", 0.1808, 0.3127, 0.6561], ["Zr", 0.7014, 0.7657, 0.6996], ["O", 0.6856, 0.2983, 0.6721], ["Zr", 0.2289, 0.6727, 0.9008], ["Zr", 0.1014, 0.6794, 0.2091], ["O", 0.4945, 0.8303, 0.6371], ["O", 0.9441, 0.0462, 0.039], ["O", 0.8385, 0.2126, 0.4933], ["Zr", 0.8622, 0.2093, 0.0543], ["Sc", 0.8531, 0.5048, 0.2136], ["Zr", 0.5164, 0.7789, 0.4571], ["Sc", 0.5457, 0.2241, 0.5134], ["O", 0.1907, 0.8195, 0.8038], ["O", 0.8576, 0.9927, 0.5618], ["Zr", 0.864, 0.6506, 0.9697], ["O", 0.6324, 0.1483, 0.3617], ["Sc", 0.2641, 0.1569, 0.6676], ["Sc", 0.2024, 0.1378, 0.3777], ["Zr", 0.601, 0.514, 0.3465], ["Sc", 0.75, 0.4525, 0.5927], ["Sc", 0.2664, 0.9657, 0.8852], ["O", 0.0383, 0.0115, 0.3511], ["O", 0.4466, 0.0119, 0.1408], ["O", 0.8723, 0.7241, 0.6143], ["O", 0.9602, 0.6666, 0.3377], ["Sc", 0.5001, 0.8125, 0.9695], ["O", 0.4601, 0.592, 0.4302], ["O", 0.4215, 0.4281, 0.7226], ["Zr", 0.5624, 0.3682, 0.0784], ["Sc", 0.7183, 0.0001, 0.4439], ["O", 0.1206, 0.2985, 0.4163], ["O", 0.7726, 0.5517, 0.4382], ["O", 0.6948, 0.4013, 0.2285], ["Sc", 0.283, 0.6142, 0.4088], ["Sc", 0.3813, 0.6209, 0.1264], ["O", 0.8027, 0.8917, 0.3022], ["Sc", 0.233, 0.2203, 0.0558], ["O", 0.8815, 0.4846, 0.9219], ["O", 0.2154, 0.0338, 0.0413], ["Sc", 0.7835, 0.262, 0.3402], ["O", 0.039, 0.2626, 0.9626], ["O", 0.174, 0.4913, 0.8481], ["O", 0.5478, 0.9223, 0.3676], ["O", 0.1864, 0.3862, 0.0985], ["Zr", 0.0565, 0.4529, 0.9883], ["Sc", 0.8135, 0.9397, 0.9218], ["O", 0.3893, 0.1838, 0.4232], ["O", 0.517, 0.751, 0.1322], ["O", 0.5751, 0.4298, 0.9177], ["O", 0.5795, 0.1447, 0.8438], ["O", 0.7419, 0.6249, 0.1145], ["O", 0.6241, 0.072, 0.5806], ["Sc", 0.0087, 0.524, 0.4526], ["Sc", 0.0119, 0.272, 0.5556], ["O", 0.6965, 0.9481, 0.7631], ["O", 0.1954, 0.6091, 0.0645], ["O", 0.9816, 0.9482, 0.8186], ["O", 0.2082, 0.1311, 0.8345], ["O", 0.9775, 0.5872, 0.1064], ["Sc", 0.4664, 0.0647, 0.3083], ["O", 0.0918, 0.8557, 0.1771], ["Sc", 0.5096, 0.5716, 0.8108], ["Sc", 0.0911, 0.351, 0.2528], ["O", 0.3268, 0.7751, 0.4761], ["Sc", 0.7848, 0.1266, 0.6797], ["O", 0.446, 0.1878, 0.6669], ["Sc", 0.0265, 0.966, 0.5177], ["O", 0.1078, 0.8305, 0.596], ["O", 0.3294, 0.6516, 0.737], ["O", 0.3268, 0.9807, 0.6946], ["O", 0.938, 0.4356, 0.5861], ["Zr", 0.0182, 0.122, 0.8489], ["O", 0.6873, 0.8218, 0.5236], ["O", 0.5914, 0.7312, 0.8465], ["Zr", 0.9449, 0.9712, 0.2035], ["O", 0.3083, 0.819, 0.0031], ["O", 0.4091, 0.6203, 0.954], ["O", 0.0358, 0.6775, 0.8945], ["O", 0.4286, 0.245, 0.0499], ["Zr", 0.6952, 0.7914, 0.1713], ["O", 0.6529, 0.9284, 0.0305], ["O", 0.2851, 0.7217, 0.2485], ["Sc", 0.0001, 0.7865, 0.7477], ["O", 0.9344, 0.3662, 0.1253], ["O", 0.4798, 0.4877, 0.1935], ["Sc", 0.8153, 0.7255, 0.4392], ["O", 0.8283, 0.7678, 0.8385], ["O", 0.146, 0.5297, 0.3111], ["O", 0.1414, 0.1011, 0.5468], ["Zr", 0.2492, 0.4711, 0.6889], ["O", 0.8621, 0.1456, 0.2232], ["O", 0.6182, 0.3826, 0.4617], ["Zr", 0.2765, 0.9179, 0.1595], ["O", 0.4506, 0.9657, 0.8906]]}, "run_times": ["r²SCAN and HSE06 on the channel in our DFT code, 2 runs (3 to 12 atoms): 8 to 30 s each on 16 vCPUs (AMD EPYC, Intel Xeon).", "melt, quench and vibrations of the glass with PET-MAD, 6 runs (108 atoms): 1,836 to 2,384 s each on 4 vCPUs (AMD EPYC).", "r²SCAN relaxation of the glass in our DFT code, 6 runs (108 atoms): 117 to 609 s each on 16 vCPUs (AMD EPYC, Intel Xeon).", "levels of the glass in our DFT code, once with HSE06 and twice with dielectric-dependent PBE0, 6 runs (108 atoms): 247 to 283 s each on 16 vCPUs (AMD EPYC).", "melt and quench of the film with PET-MAD, 16 runs (128 atoms): 1,323 to 2,330 s each on 4 vCPUs (AMD EPYC).", "relaxation of the sheet on the film with PET-MAD and D3, 16 runs (164 atoms): 304 to 668 s each on 4 vCPUs (AMD EPYC).", "r²SCAN+rVV10 relaxation of the stack in our DFT code, 16 runs (164 atoms): 57 to 151 s each on 16 vCPUs (AMD EPYC, Intel Xeon)."]}